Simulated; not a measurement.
{"formula": "Nb2Se9", "space_group": "P-1", "property": "lattice thermal conductivity", "of": {"temperature_K": 600}, "method": {"name": "the phonons' Boltzmann equation with three-phonon, four-phonon and isotope scattering, and wave-like tunnelling between branches, on forces from r²SCAN+rVV10", "program": "The DFT code, phono3py 4.13 and FourPhonon 1.3, with our own scripts for the force constants", "known_error": "Our test against measurement left out runs that failed such a check."}, "notes": ["An element's sites are numbered in the order in which the structure lists them.", "Wavevectors q are in the reciprocal axes of the conventional cell."], "caution": "Some of these results are doubtful; see the notes after them.", "structure": {"cell": {"a": 8.213, "b": 8.351, "c": 8.464, "alpha": 98.83, "beta": 94.66, "gamma": 91.96}, "sites": [["Nb", "2i", 0.0838, 0.1375, 0.1023], ["Nb", "2i", 0.4109, 0.4022, 0.3626], ["Se", "2i", 0.0515, 0.5936, 0.7793], ["Se", "2i", 0.0759, 0.8405, 0.1747], ["Se", "2i", 0.1089, 0.2878, 0.4146], ["Se", "2i", 0.1666, 0.0258, 0.8104], ["Se", "2i", 0.2303, 0.4265, 0.0884], ["Se", "2i", 0.311, 0.6824, 0.5046], ["Se", "2i", 0.4046, 0.0954, 0.1913], ["Se", "2i", 0.4646, 0.3039, 0.6445], ["Se", "2i", 0.4734, 0.6889, 0.917]], "relaxed_in": "r²SCAN+rVV10", "starting_structure": "a calculated one from the Materials Project"}, "values": {"conductivity_W_per_m_K": null}, "ground_state": {"method": "r²SCAN+rVV10", "program": "dft", "energy_above_hull_meV_per_atom": 0, "magnetic_order": "none"}, "notes_on_the_results": {"notes": ["The conductivity isn't settled, since much of the heat would pass by tunnelling between modes, which this method overestimates in a crystal of weakly bound layers, chains or molecules.", "The solution itself came to 0.70 W/(m K), as a mean over directions. That and the figures below may be far off, and count as no values. The force constants were fitted to the forces in 142 randomly displaced supercells, with Born charges found by perturbation theory with r²SCAN.", "By direction, the solution came to 0.72 W/(m K) along a, 0.59 along b and 0.58 along c, and its principal values are 0.27, 0.38 and 1.45. The lowest lies 39° from b. The lowest isn't settled, since much of it is tunnelling between modes, which this method overestimates across weakly bound layers or chains. The middle principal value, 0.38, may be too high, since 34% of it is tunnelling between modes, which this method overestimates across weakly bound chains or molecules.", "The heat capacity is 1.57 MJ/(m³ K). In displacements as large as classical thermal motion's, the cubic forces are 23% of the harmonic ones. The strongest bonds set that figure, which says little of a loosely held atom. Over all the modes, most of which carry little heat, the phonons' widths are on average 7.6% of their frequencies, and would be 5.0% without four-phonon scattering. Four-phonon collisions make 25% of the scattering of those that carry the heat.", "Half of the heat is carried by phonons below 26 cm⁻¹, and nine tenths below 59, in a spectrum that reaches 327 and whose widest gap runs from 188 to 239. Half is carried by free paths of over 11 nm, in modes that hold 0.92% of the heat capacity. Half is carried by phonons that are faster than 1.6 km/s, and half by those that live longer than 6.6 ps. These medians follow whichever modes still carry the heat, so more scattering can raise them.", "By frequency, in steps of 10 cm⁻¹ from zero, the shares of the heat are 8, 28, 20, 14, 12, 9, 3 and 2%, with 4% above 80. By branch, counted from the lowest at each wavevector, the first 6 carry 17, 21, 20, 7, 6 and 4%, and the other 60 together 25%.", "These are the 8 modes with the largest shares of the heat on this mesh of 343 wavevectors, each with its number of equivalent wavevectors, its frequency, speed and lifetime, and their joint share: branch 3 at q = (0, 0, 1/7), ×2, 18 cm⁻¹, 3.6 km/s, 24 ps, 4.5%; branch 3 at q = (1/7, 0, 0), ×2, 18 cm⁻¹, 3.5 km/s, 23 ps, 4.2%; branch 3 at q = (0, 1/7, 0), ×2, 17 cm⁻¹, 3.6 km/s, 18 ps, 3.5%; branch 2 at q = (0, 1/7, 0), ×2, 9 cm⁻¹, 1.6 km/s, 30 ps, 1.2%; branch 1 at q = (0, 0, 1/7), ×2, 8 cm⁻¹, 1.6 km/s, 31 ps, 1.1%; branch 1 at q = (1/7, 0, 0), ×2, 7 cm⁻¹, 1.5 km/s, 34 ps, 1.1%; branch 1 at q = (0, 1/7, 0), ×2, 9 cm⁻¹, 1.6 km/s, 30 ps, 1.1%; branch 2 at q = (1/7, 0, 0), ×2, 10 cm⁻¹, 1.6 km/s, 24 ps, 1.0%. The modes nearest Γ also stand for the longer waves that the mesh misses, so their shares, and those of the lowest frequencies, depend on the mesh. The four-phonon rates are sampled at random, so the lifetime and share of a mode that is scattered mostly that way can be far off.", "It would be 32% higher without four-phonon scattering, the same with one isotope of each element, and the same by relaxation times, which treat every collision as resisting the flow. Tunnelling between modes gives 24% of it, or 0.17 W/(m K), which is left out of the shares of the heat above. Our own correction for the longest sound waves, which phono3py's mesh samples poorly, gives 10% of the conductivity. In grains of 100 nm, whose walls scatter every phonon, it is 0.61 W/(m K), or 87% as much. That includes 0.17 W/(m K) of tunnelling, which was calculated again with the walls' scattering added to the modes' widths. Of the heat in those grains, tunnelling aside, half is carried below 30 cm⁻¹ and nine tenths below 62, and the lowest three branches carry 53%. Tunnelling isn't calculated again for the mean values without four-phonon scattering and with one isotope of each element, but is held at 0.17 W/(m K).", "By the fitted force constants, the lowest optical mode at Γ is 24 cm⁻¹, with 99% of its kinetic energy on Se (17% on Se9 and 13% on Se1); and the lowest mode of the waves that double the cell, at q = (0, 1/2, 1/2), is 16 cm⁻¹, with 79% of its kinetic energy on Se (10% on Se6 and 10% on Se8) and 21% on Nb (12% on Nb2). Under 40 cm⁻¹ the fit can be off by tens of cm⁻¹, and can hide a weak instability. A mode can be low because its atoms are heavy, so these shares needn't show which atom is held most loosely.", "At 600 K its phonons are strongly damped. Heat then also shifts their frequencies, which is left out, and can change the value by a third or more.", "A separate calculation of its harmonic spectrum, by frozen waves, found no imaginary mode at its own wavevectors.", "The remaining notes are on the crystal's structure and ground state.", "At its size, the gap in r²SCAN+rVV10 is typically 20 to 40% too narrow, by our tests, and can be under half the real one."]}, "run_times": {"this_property": ["Drawing of randomly displaced supercells: 4 s on 4 vCPUs (AMD EPYC).", "r²SCAN+rVV10 single point, 146 runs: from 13 s (88 atoms, 2 k-points) to 83 s (110 atoms, 12 k-points) on 16 vCPUs (AMD EPYC), summing to 78 min.", "r²SCAN DFPT permittivity and Born charges with their ground state (22 atoms, 48 k-points, further k-points of its own for the field's response): 2.5 min on 16 vCPUs (AMD EPYC).", "phono3py and FourPhonon, phonon Boltzmann transport with three-phonon scattering and randomly sampled four-phonon processes, after a fit of force constants to given forces (22 atoms, 343 three-phonon q-points): 21 min on 16 vCPUs (AMD EPYC).", "Together these used 27 vCPU-hours."]}}